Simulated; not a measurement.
{"film": "amorphous In–Ga oxide (In:Ga = 1:1)", "defect": "an added O₂ molecule", "series": "O₂ molecules in amorphous In–Ga oxide (In:Ga = 1:1), from site to site", "method": "Plane-wave PAW DFT in our DFT code, at the one k-point (¼, ¼, ¼) and at the film's own fixed lattice. r²SCAN found the structures, with the middle of a smooth cutoff at 330 eV in the searches and then at 540 eV. HSE06, DD-PBE0 and HISS are single points at those structures, at 510 eV. DD-PBE0 has 1/ε∞ = 0.275 of exact exchange, by the film's calculated ε∞, and HISS is a double range-separated hybrid. An even number of electrons was relaxed without spin, and then tested for a lower magnetic state in r²SCAN, but not in the hybrids. \"HSE06, relaxed\" is no single point, but has each structure converged again in HSE06. At each charge DFT relaxed starting structures about the site. Where a first round of those gave a form of the wanted sort, with an even number of electrons, a learned potential proposed more. The lowest form of that sort was taken, which needn't be the lowest in the cell. Where hops were searched, it then settled, step by step, into any lower minimum that it reaches with its charge kept, either over less than 0.2 eV or, if that minimum is no hop away, by a way no higher than its lowest hop. The film wasn't annealed about it. The two added O stay bonded: as a molecule at 0, a superoxide at −1 and a peroxide at −2. Unlike other even forms, the molecule was relaxed with spin, as a triplet, and has to keep at least 1.4 of its spin of 2 on its own atoms. Two separate added O may lie lower, and so may the charge −4, as two oxide ions. The first starts lay within about 3.5 Å of the chosen O, and were followed wherever they relaxed to. No dispersion correction was added, which would lower a molecule's energy in the film. Its turning and rattling are treated as harmonic vibrations, which is crude in a wide void. A formation energy has the Fermi level at the same method's conduction edge, counts O from ½O₂ at rest, and has Kumagai and Oba's correction for a charge's images. A level (q/q′) is the Fermi level at which those charges' lowest forms tie. Unless they say otherwise, levels are counted from the same method's conduction edge in the perfect cell, with its atoms at rest, so a positive one is in the band. The valence edge is that cell's highest filled level, and a level under it means that the holes would rather be in the band. Two charges' forms may lie at different places, and what is calculated from both then includes the energy of that move. The edges are from a 2×2×2 mesh through Γ. Electrons that spread over more than a quarter of the atoms are the band's, and give no value. Atoms' charges and spins, lengths and harmonic wavenumbers are r²SCAN's, the last with all but the defect's own atoms held. A free energy adds the ideal gases, those atoms' modes and an O₂'s spin states, less the chosen O's three modes for each O of the film that those atoms include or replace, and no other change in the film's vibrations or edges. To see whether the glass itself had relaxed, each of r²SCAN's forms was undone and relaxed, which can miss a gain. A form one hop away wasn't, and may include one. It's the end of a hop that was recorded, and others may end lower. In, Ga and Zn count as bonded to O, F or N within 2.65, 2.35 and 2.5 Å, and to Cl within 0.35 more. Two anions are bonded within 2.1 Å, or 2.3 with Cl. A metal's count of O leaves out an added O₂. Its bond to O is broken or made if it passes that length by 0.15 Å on both sides. Coordinates are in Å from the middle of the defect's anions, or from the O that has most of a lone hole, as are a form's distances to the chosen site and to other forms. The film's change leaves out any atom that is added or taken out, with its bonds.", "film's_making": "The film is modelled by 8 cubic, periodic and stoichiometric cells of 180 atoms, with no surface and no hydrogen of their own. A learned potential cooled each from a melt, at 10 K/ps from 1,900 to 700 K, at no pressure. r²SCAN relaxed the cells to zero pressure, though a cube keeps a shear stress of about 1 GPa, and aged them: it put a vacancy (neutral, and +2) or a proton at each O, or a hydride beside each metal atom, relaxed, undid that and relaxed again, and kept any form that was over 0.04 eV lower with no O–O or metal–metal bond. A wider search can still find lower ones. A sputtered or ALD film isn't made so, and its structure may differ.", "known_errors": "At 30 sites of ten such defects in three compositions, r²SCAN's search was repeated with up to twice the starts and other random shakes. Of their 55 forms, 51 kept their energy within 0.05 eV. The other four differed by 0.3 to 0.5 eV (20 to 35% of r²SCAN's mean gap), two each way, so a search can miss a lower form. In cells four times as large, relaxed again in r²SCAN at the lower cutoff and with no new search, 55 formation energies moved by 0.13 eV, and 39 levels by 0.12 (root mean squares; both about 9% of that gap). Those of charged added O, of two holes and of two trapped electrons moved by up to 0.5. At the same structures, 16 r²SCAN levels differed in VASP by 0.04 eV, and 47 formation energies by 0.08 (root mean squares; 3 and 6% of that gap). From each method's conduction edge, 27 two-electron levels of added O, and of N, F or Cl in an O's place, lay on average 0.60 eV higher in r²SCAN than in the RPA with G₀W₀'s edge, and 0.42 higher in HSE06 (20 and 14% of G₀W₀'s gap). DD-PBE0's and HISS's differed from the RPA's by 2 and 4% of it (root mean squares).", "lab_check": "No energy or level of this defect in an amorphous film was compared with a measurement, so those and their trends with composition are unchecked. We found no sound measured energy of a peroxide of In, Ga or Zn. In crystals, the enthalpies of making Li₂O₂, SrO₂ and BaO₂ from their metals' oxides and O₂ were compared with measured ones, at 298 K and with r²SCAN's harmonic modes. HSE06's were too high by 0.29 eV for each added O (a root mean square; 49% of their size), which misses our bar of 0.2 eV, DD-PBE0's by 49%, HISS's by 41% and r²SCAN's by 27%. HSE06's changes between metals were off by 17% of the measured changes, within our bar of 50%. HSE06's gap of amorphous InGaZnO₄ is 21% under measured ones, and DD-PBE0's and HISS's are 8 to 9% over.", "cell": {"atoms": "In36 Ga36 O108", "side_Å": 13.23, "film's_density_g/cm³": 6.02}, "site": "cell 6, site 174, an O that was chosen beside its cell's widest void", "cell's_gap_eV": {"r²SCAN": 1.8, "HSE06": 2.84, "DD-PBE0": 3.78, "HISS": 3.79, "HSE06, relaxed": 2.9}, "calculated_static_permittivity_in_the_correction": 12.9, "charges": [{"charge": "0", "starting_structures": "28, of which 3 shared their charge with a band, or had another spin on the molecule", "it_is": "a triplet O₂ molecule", "bonds": ["O–O at 1.204 Å"], "its_anions": [{"atom": "O", "its_metals_(and_how_many_O_each_has)": "none", "Bader_charge_e": -0.02, "spin": 0.95}, {"atom": "O", "its_metals_(and_how_many_O_each_has)": "none", "Bader_charge_e": -0.06, "spin": 0.91}], "from_the_chosen_site_Å": 2.8, "film's_change": {"furthest_move": "In by 0.24 Å"}, "its_own_atoms'_wavenumbers_cm⁻¹": [1583, 189, 172, 151, 147, 102], "formation_energy_eV": {"r²SCAN": 0.36, "HSE06": 0.76, "DD-PBE0": 0.74, "HISS": 0.67, "HSE06, relaxed": 0.75}, "to_add_for_a_free_energy_eV": {"against": "0.2 bar of O₂", "100 °C": 0.63, "250 °C": 0.86}}, {"charge": "−1", "starting_structures": "14", "it_is": "a superoxide ion", "bonds": ["O–O at 1.327 Å"], "its_anions": [{"atom": "O", "its_metals_(and_how_many_O_each_has)": "In at 2.23 Å (5 O)", "Bader_charge_e": -0.45, "spin": 0.38}, {"atom": "O", "its_metals_(and_how_many_O_each_has)": "In at 2.33 Å (4 O), In at 2.35 Å (6 O)", "Bader_charge_e": -0.42, "spin": 0.44}], "from_the_chosen_site_Å": 3.25, "film's_change": {"furthest_move": "O by 0.78 Å", "move_over_0.5_Å": "2 O", "bonds_made": "1 In–O"}, "its_own_atoms'_wavenumbers_cm⁻¹": [1141, 444, 348, 248, 223, 194], "highest_filled_Kohn–Sham_level,_where_it's_over_the_valence_edge_and_lies_at_the_defect,_from_the_conduction_edge_eV": {"r²SCAN": -1.05, "HSE06": -2.28, "DD-PBE0": -3.25, "HISS": -3.37, "HSE06, relaxed": -2.13}, "formation_energy_eV": {"r²SCAN": 0.25, "HSE06": 0.48, "DD-PBE0": 0.03, "HISS": -0.21, "HSE06, relaxed": 0.43}, "of_which_the_images'_correction_in_r²SCAN_eV": 0.09, "to_add_for_a_free_energy_eV": {"against": "0.2 bar of O₂", "100 °C": 0.72}}, {"charge": "−2", "starting_structures": "40", "it_is": "a peroxide ion", "bonds": ["O–O at 1.462 Å"], "its_anions": [{"atom": "O", "its_metals_(and_how_many_O_each_has)": "Ga at 2.04 Å (4 O), In at 2.13 Å (5 O)", "Bader_charge_e": -0.68}, {"atom": "O", "its_metals_(and_how_many_O_each_has)": "Ga at 1.96 Å (4 O), In at 2.24 Å (5 O)", "Bader_charge_e": -0.71}], "from_the_chosen_site_Å": 2.18, "film's_change": {"furthest_move": "O by 1.73 Å", "move_over_0.5_Å": "2 O, 1 In and 1 Ga", "bonds_broken": "3 In–O and 1 Ga–O", "bonds_made": "5 In–O and 1 Ga–O"}, "its_own_atoms'_wavenumbers_cm⁻¹": [917, 534, 450, 366, 289, 186], "highest_filled_Kohn–Sham_level,_where_it's_over_the_valence_edge_and_lies_at_the_defect,_from_the_conduction_edge_eV": {"r²SCAN": -0.95, "HSE06": -2.06, "DD-PBE0": -3.01, "HISS": -3.06, "HSE06, relaxed": -2.04}, "formation_energy_eV": {"r²SCAN": -0.6, "HSE06": -0.56, "DD-PBE0": -1.41, "HISS": -1.61, "HSE06, relaxed": -0.65}, "of_which_the_images'_correction_in_r²SCAN_eV": 0.36, "to_add_for_a_free_energy_eV": {"against": "0.2 bar of O₂", "100 °C": 0.77}}], "between_the_charges'_forms_in_r²SCAN_Å": {"0 and −1": 4.6, "0 and −2": 2.5, "−1 and −2": 2.6}, "levels_from_the_conduction_edge_eV": {"(0/−2)": {"r²SCAN": -0.48, "HSE06": -0.66, "DD-PBE0": -1.07, "HISS": -1.14, "HSE06, relaxed": -0.7}, "(0/−1)": {"r²SCAN": -0.11, "HSE06": -0.27, "DD-PBE0": -0.71, "HISS": -0.88, "HSE06, relaxed": -0.32}, "(−1/−2)": {"r²SCAN": -0.85, "HSE06": -1.05, "DD-PBE0": -1.44, "HISS": -1.4, "HSE06, relaxed": -1.08}}, "correlation_energy_U,_the_second_electron's_level_less_the_first's_eV": {"r²SCAN": -0.74, "HSE06": -0.77, "DD-PBE0": -0.73, "HISS": -0.52, "HSE06, relaxed": -0.76}, "stablest_of_these_charges_at_the_conduction_edge,_before_any_hop": {"r²SCAN": "−2", "HSE06": "−2", "DD-PBE0": "−2", "HISS": "−2", "HSE06, relaxed": "−2"}, "those_methods_agree_on_it": true, "notes": ["At charge −2, the film doesn't go back once the defect is undone, but in r²SCAN stays 0.37 eV over where it began."], "note_on_the_runs": "A run of rough relaxations has up to four, with the time of all and the steps of the longest.", "run_times": ["rough r²SCAN relaxations of a search, in our DFT code, 8 runs (180 to 182 atoms): 53 to 2,362 s each on 8 vCPUs (AMD EPYC, Intel Xeon).", "rough r²SCAN relaxations of a search, in our DFT code, 28 runs (180 to 182 atoms): 138 to 1,281 s each on 4 vCPUs (AMD EPYC, Intel Xeon).", "relaxations with a learned potential, and not DFT, 2 runs (182 atoms): 8 s each on one shared H100.", "r²SCAN relaxation and single point, in our DFT code (182 atoms): 1,409 s on 16 vCPUs (Intel Xeon).", "single points in HSE06, DD-PBE0, HISS, with the search for lower states, in our DFT code, 3 runs (182 atoms): 56 to 316 s each on one H100.", "HSE06 relaxation and single point, in our DFT code, 3 runs (182 atoms): 35 to 83 s each on one H100.", "r²SCAN force constants by finite differences, in our DFT code, 4 runs (180 to 182 atoms): 233 to 3,639 s each on 8 vCPUs (AMD EPYC, Intel Xeon).", "r²SCAN relaxation and single point, in our DFT code, 4 runs (180 to 182 atoms): 257 to 443 s each on 8 vCPUs (AMD EPYC, Intel Xeon).", "the molecule O₂ in each method, in our DFT code (2 atoms): 256 s on 8 vCPUs (AMD EPYC).", "single points in HSE06, DD-PBE0, HISS, with the search for lower states, in our DFT code (180 atoms): 57 s on one H200.", "HSE06 relaxation and single point, in our DFT code (180 atoms): 28 s on one H200.", "single points in r²SCAN, HSE06, DD-PBE0, HISS, with the search for lower states, in our DFT code (180 atoms): 139 s on one H200.", "single points in HSE06, with the search for lower states, in our DFT code (180 atoms): 39 s on one H200."]}